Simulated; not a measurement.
{"formula": "In2U3Se6", "space_group": "C2/m", "property": "Bader charges", "method": {"name": "r²SCAN+rVV10, with Bader's analysis of the density", "program": "our DFT code", "known_error": "In our tests on over 100 crystals, our DFT code's and VASP's mean charges of an element differed by 0.01 e in the median, and by about 0.3 e at most, in perchlorates, where our DFT code's match a calculation with all the electrons."}, "notes": ["A Bader charge is not an oxidation state: in a salt it's usually smaller, and in an alloy it also counts how the atoms share the space.", "Our own script averages the atoms' charges, and gives any maximum of the density on a bond between two like atoms of a non-metal or metalloid to those atoms.", "Electrons between the atoms, as in an electride, count as an atom's unless the density has a maximum there.", "The values leave out spin–orbit coupling.", "The remaining notes are on the crystal's structure and ground state.", "A partly filled 5f shell has several states in r²SCAN, and a calculation can end in one that is up to 0.1 eV per atom above the lowest, with another gap and another ranking of the magnetic orders. In our tests, r²SCAN's volumes for metals with moments on uranium ran from 4% too small to 7% too large.", "DFT can miss strong correlation in the 5f bands of uranium, so the real states at the Fermi level may be quite different.", "r²SCAN+rVV10 can give a metal moments that are too large, or that the real one lacks, and can choose the wrong order."], "caution": "The crystal's structure or ground state is in some doubt; see the notes after the results.", "structure": {"cell": {"a": 7.181, "b": 12.454, "c": 8.043, "beta": 107.32}, "sites": [["In", "4g", 0, 0.1673, 0], ["U", "2c", 0, 0, 0.5], ["U", "4h", 0, 0.3341, 0.5], ["Se", "4i", 0.2582, 0, 0.2855], ["Se", "8j", 0.236, 0.1667, 0.7125]], "relaxed_in": "r²SCAN+rVV10", "starting_structure": "a calculated one from the Alexandria database"}, "values": {"mean_charges_e": {"In": 0.65, "U": 1.85, "Se": -1.14}, "mean_basin_volumes_Å3": {"In": 30.4, "U": 21.8, "Se": 35.1}}, "ground_state": {"method": "r²SCAN+rVV10", "program": "our DFT code", "energy_above_hull_meV_per_atom": 95, "magnetic_order": "antiferromagnetic", "kind_of_order_is_decided_in_this_method": false}, "notes_on_the_results": {"notes": ["The remaining notes are on the crystal's structure and ground state.", "The ground state's moments on uranium are the spins alone, without the orbital moments that spin–orbit coupling brings. The real moments on uranium, and their order, may be quite different, and in many such metals they vanish.", "The magnetic order is undecided, since the lowest states are too close to rank with confidence."]}, "run_times": {"this_property": ["Our DFT code, r²SCAN+rVV10 single point with Bader charges (22 atoms, 147 k-points, spin-polarised): 14 min on 16 vCPUs (Intel Xeon)."]}}